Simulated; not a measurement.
{"formula": "MgMnV4O12", "space_group": "C2", "property": "magnetic ordering temperature, exchange couplings and magnons", "method": {"name": "r²SCAN+U (U = 1.7 eV on Mn and 1 eV on V) fit to collinear orders' energies, with a classical Monte Carlo", "program": "The DFT code and UppASD 6.0.2", "known_error": "On oxides and fluorides with a U it was mostly too low, and came within a quarter of the measured ordering temperature for 7 of 9 in our first test but only 1 of 11 in a second, where it gave 0.1 to 2 times the measured one, and it was far too high for a ferromagnetic iodide."}, "notes": ["These values belong to the calculated collinear order, which may well not be the real one, and another order would have others.", "The couplings are from the energies of collinear orders, with the relaxed crystal held. 10 runs were made, in cells of up to 36 atoms. The k-meshes have 18 to 30 points.", "The Curie–Weiss temperature is much rougher than an ordering temperature, and can have the wrong sign where couplings compete.", "A coupling's neighbours are the number of such pairs that an atom of its first site has, on average.", "With the same couplings, quantum spins S would have mean-field and Curie–Weiss temperatures (S + 1)/S times as large as these classical ones.", "With a U the couplings and magnons may still be too strong. Classical spins order too low, which can hide that in the temperature.", "The remaining notes are on the crystal's structure and ground state.", "In our tests on oxides of divalent Mn or Ni, the gap in r²SCAN with a U was mostly too narrow, by up to 1.8 eV.", "r²SCAN+U can choose the wrong magnetic order, or give one to a crystal that really has none."], "caution": "The crystal's structure or ground state is in some doubt; see the notes after the results.", "structure": {"cell": {"a": 10.678, "b": 8.428, "c": 5.832, "beta": 112.27}, "sites": [["Mg", "2a", 0, -0.0043, 0], ["Mn", "2b", 0, 0.1985, 0.5], ["V", "4c", 0.203, 0.8515, 0.4601], ["V", "4c", 0.2067, 0.6549, 0.9693], ["O", "4c", 0.122, 0.1315, 0.8912], ["O", "4c", 0.1248, 0.0293, 0.4031], ["O", "4c", 0.1332, 0.3661, 0.4525], ["O", "4c", 0.1361, 0.7798, 0.1471], ["O", "4c", 0.143, 0.4827, 0.9453], ["O", "4c", 0.1536, 0.7406, 0.6678]], "relaxed_in": "r²SCAN+U (U = 1.7 eV on Mn and 1 eV on V)", "starting_structure": "a calculated one from the Materials Project"}, "values": {"curie_temperature_K": 7.7, "mean_field_temperature_K": 12, "curie_weiss_temperature_K": 12, "model_keeps_the_order": true, "magnon_bandwidth_meV": 2.6, "spin_wave_stiffness_meV_Å2": 5.9, "exchange_stiffness_pJ_per_m": 0.05, "mean_spins_with_what_they_induce_μB": {"Mn": 5.0}, "chief_couplings": [{"pair": "Mn–Mn", "distance_Å": 5.83, "neighbours": 2, "J_meV": 0.01}, {"pair": "Mn–Mn", "distance_Å": 6.8, "neighbours": 4, "J_meV": 0.76}, {"pair": "Mn–Mn", "distance_Å": 7.53, "neighbours": 4, "J_meV": 0.04}]}, "ground_state": {"method": "r²SCAN+U", "program": "dft", "energy_above_hull_meV_per_atom": 81, "magnetic_order": "ferromagnetic", "kind_of_order_is_decided_in_this_method": false}, "notes_on_the_results": {"notes": ["They are fitted to E = −Σ J e·e over pairs of unit vectors, so a positive J favours parallel spins. There are 4 couplings, out to 8.4 Å, which take in those of longer bonds. Of the couplings, 1 is too small to tell from none, and taken as none. The fit misses the energies by 0.00 meV per spin, where those energies span 3.2 meV per spin.", "All of one atom's couplings add up to: Mn +3.22 meV.", "In the model this order is stable against every small turn, so no spiral, canting or other order lies lower.", "The magnons are from linear spin-wave theory without anisotropy. Their stiffness is the geometric mean of three principal values that run from 1.0 to 18 meV Å².", "The remaining notes are on the crystal's structure and ground state.", "Another structure of this formula, one from the Materials Project in space group C2 too but with its atoms arranged differently, lies 81 meV per atom below the crystal.", "The magnetic order is undecided, since the lowest states are too close to rank with confidence."]}, "run_times": {"this_property": ["r²SCAN+U single point, 10 runs (36 atoms, spin-polarised): from 14 s (18 k-points) to 53 s (30 k-points) on 16 vCPUs, summing to 4.3 min.", "UppASD, classical Heisenberg Monte Carlo temperature scan with the model's ground state and spin waves (1 spin and 5 couplings per cell, supercells of some thousands of spins): 27 s on 16 vCPUs (AMD EPYC).", "Together these used 76 vCPU-minutes."]}}